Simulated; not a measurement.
{"formula": "AgFe(SeO4)2", "space_group": "C2/m", "property": "phonon spectrum", "method": {"name": "harmonic phonons by finite displacements in r²SCAN+U", "program": "The DFT code for the forces and phonopy 4.13 for the dynamical matrices, with our own scripts for the force constants, their interpolation and the sums", "known_error": "In our tests of r²SCAN on magnetic insulators, mostly with a U, the highest optical frequency at Γ, without any longitudinal shift, was typically 1% from the measured one and at worst 35% (17 crystals), and the entropy, which lacks the spins' part, up to 22% too low (4). Those tests had phonopy's usual interpolation, and not this one, which hasn't been tested against measurement. It's least sure for the softest sound waves, which it can make too stiff or too soft, and so for the displacements, above all in layers, chains or molecules."}, "notes": ["The force constants are from frozen waves at 8 distinct wavevectors, on a superlattice that is at least 9 Å across.", "Its magnetic state has less symmetry than its space group, as has any distortion that comes with it, which can split modes, and where it makes two kinds of one named point, the softer is listed.", "The LO–TO splitting is from Born charges and ε∞ found by perturbation theory with PBEsol+U, on the crystal as relaxed in PBEsol+U, with a U of 3.5 eV on Fe, so the longitudinal modes and the highest frequency are less sure than the rest.", "On a superlattice under 10 Å across the displacements may be off by 5% or more, since it has few of the long waves on which they rest.", "The sums over the modes are given whether or not the crystal survives to each temperature, and leave out anharmonicity, thermal expansion and the spins' part.", "An instability between the calculated wavevectors could be missed, as could a weak one to a uniform strain.", "The Debye temperature is that of a Debye spectrum with the same mean frequency, and can lie far from the usual one, which rests on the sound waves.", "Wavevectors q are in the reciprocal axes of the conventional cell.", "The remaining notes are on the crystal's structure and ground state.", "In our tests on oxides, the gap in r²SCAN with a U missed measured ones by 0.5 eV on average, and was about as often too wide as too narrow.", "r²SCAN+U can choose the wrong magnetic order, or give one to a crystal that really has none."], "values": {"has_imaginary_modes": false, "highest_frequency_cm-1": 951, "optical_frequencies_at_gamma_cm-1": [45, 79, 83, 102, 106, 108, 143, 145, 177, 189, 219, 223, 231, 279, 322, 329, 330, 349, 365, 381, 389, 393, 404, 473, 481, 757, 759, 791, 792, 845, 865, 920, 948], "frequencies_at_zone_boundary_cm-1": {"q = (1, 0, 1/2)": [25, 60, 77, 83, 83, 86, 113, 114, 118, 155, 170, 174, 193, 216, 221, 231, 238, 282, 331, 334, 336, 377, 390, 405, 410, 413, 470, 499, 761, 763, 810, 831, 841, 904, 922, 944], "q = (0, 0, 1/2)": [26, 29, 49, 61, 65, 71, 94, 120, 124, 124, 158, 174, 184, 222, 223, 235, 282, 317, 334, 347, 349, 369, 381, 392, 395, 399, 481, 506, 756, 760, 790, 793, 865, 866, 950, 951], "q = (1, 0, 0)": [33, 37, 43, 81, 86, 102, 117, 124, 126, 150, 161, 169, 190, 222, 226, 234, 237, 287, 332, 332, 338, 367, 390, 408, 412, 414, 474, 496, 762, 763, 812, 828, 840, 904, 929, 941], "q = (1/2, 1/2, 0)": [43, 46, 65, 92, 92, 96, 116, 119, 147, 154, 192, 197, 198, 213, 225, 238, 238, 304, 308, 331, 362, 369, 382, 399, 409, 423, 455, 492, 780, 781, 790, 830, 846, 910, 928, 932], "q = (1/2, 1/2, 1/2)": [51, 56, 68, 79, 86, 104, 114, 134, 147, 150, 181, 193, 200, 212, 226, 238, 245, 299, 313, 328, 360, 366, 381, 403, 411, 416, 465, 488, 779, 781, 795, 824, 843, 900, 932, 935]}, "dispersion_cm-1": {"(ζ, 0, 0)": {"ζ = 0": [0, 0, 0, 45, 80, 83, 102, 106, 108, 143, 145, 177, 189, 223, 231, 256, 279, 323, 329, 330, 349, 365, 381, 393, 404, 420, 479, 481, 757, 759, 792, 829, 865, 886, 926, 948], "ζ = 1/2*": [28, 35, 65, 69, 72, 88, 103, 114, 116, 150, 153, 180, 190, 220, 222, 238, 268, 299, 323, 337, 354, 365, 387, 395, 409, 416, 466, 498, 756, 765, 804, 826, 850, 900, 927, 944], "ζ = 1": [33, 37, 43, 81, 86, 102, 117, 124, 126, 150, 161, 169, 190, 222, 226, 234, 237, 287, 332, 332, 338, 367, 390, 408, 412, 414, 474, 496, 762, 763, 812, 828, 840, 904, 929, 941]}, "(0, ζ, 0)": {"ζ = 0": [0, 0, 0, 51, 79, 83, 102, 108, 109, 143, 145, 183, 189, 219, 231, 279, 288, 322, 329, 330, 365, 367, 381, 389, 393, 406, 473, 481, 759, 791, 792, 845, 864, 865, 920, 948], "ζ = 1/2*": [46, 49, 71, 85, 96, 97, 120, 132, 144, 156, 176, 192, 192, 214, 232, 239, 262, 297, 313, 321, 359, 368, 379, 402, 408, 421, 475, 475, 775, 787, 794, 837, 841, 903, 929, 931], "ζ = 1": [33, 37, 43, 81, 86, 102, 117, 124, 126, 150, 161, 169, 190, 222, 226, 234, 237, 287, 332, 332, 338, 367, 390, 408, 412, 414, 474, 496, 762, 763, 812, 828, 840, 904, 929, 941]}, "(0, 0, ζ)": {"ζ = 0": [0, 0, 0, 45, 79, 83, 106, 108, 113, 143, 145, 177, 189, 221, 223, 231, 279, 323, 330, 344, 349, 365, 381, 393, 393, 404, 481, 498, 757, 759, 792, 793, 865, 866, 942, 948], "ζ = 1/4*": [20, 28, 35, 41, 70, 83, 104, 110, 117, 137, 149, 181, 183, 222, 222, 234, 280, 319, 332, 345, 349, 367, 381, 392, 394, 402, 481, 502, 756, 760, 791, 793, 865, 866, 945, 950], "ζ = 1/2": [26, 29, 49, 61, 65, 71, 94, 120, 124, 124, 158, 174, 184, 222, 223, 235, 282, 317, 334, 347, 349, 369, 381, 392, 395, 399, 481, 506, 756, 760, 790, 793, 865, 866, 950, 951]}}, "density_of_states": {"bin_width_cm-1": 50, "percent_of_modes": [5, 10, 12, 9, 9, 4, 8, 9, 6, 5, 0, 0, 0, 0, 0, 7, 6, 2, 7, 0]}, "mean_frequency_cm-1": 373, "mean_frequency_by_element_cm-1": {"Ag": 72, "Fe": 238, "Se": 332, "O": 438}, "debye_temperature_of_the_mean_frequency_K": 715, "widest_gap_cm-1": 250, "branch_groups": [{"branches": 26, "range_cm-1": [0, 428], "kinetic_energy_percent": {"O": 60, "Se": 17, "Ag": 12, "Fe": 11}}, {"branches": 2, "range_cm-1": [455, 506], "kinetic_energy_percent": {"O": 76, "Se": 16}}, {"branches": 6, "range_cm-1": [756, 910], "kinetic_energy_percent": {"O": 87, "Se": 13}}, {"branches": 2, "range_cm-1": [920, 951], "kinetic_energy_percent": {"O": 80, "Se": 20}}], "zero_point_energy_meV_per_atom": 69.4, "vibrational_free_energy_meV_per_atom": {"50 K": 69, "100 K": 66, "200 K": 54, "298 K": 34, "600 K": -62, "1000 K": -243}, "vibrational_entropy_J_per_K_mol_atoms": {"50 K": 2.7, "100 K": 7.4, "200 K": 16.0, "298 K": 22.7, "600 K": 37.3, "1000 K": 49.3}, "isochoric_heat_capacity_J_per_K_mol_atoms": {"50 K": 4.5, "100 K": 9.3, "200 K": 15.3, "298 K": 18.6, "600 K": 22.7, "1000 K": 24.1}, "isochoric_specific_heat_at_298_K_J_per_g_K": 0.497, "mean_on_site_force_constant_N_per_m": {"Ag": 44, "Fe": 230, "Se": 889, "O": 255}, "rms_displacement_along_one_axis_at_298_K_Å": {"Ag": 0.157, "Fe": 0.091, "Se": 0.088, "O": 0.125}, "rms_displacement_along_one_axis_at_0_K_Å": {"Ag": 0.052, "Fe": 0.042, "Se": 0.037, "O": 0.065}, "rms_displacement_by_axis_at_298_K_Å": {"Ag": {"a": 0.149, "b": 0.197, "c": 0.112}, "Fe": {"a": 0.088, "b": 0.082, "c": 0.102}, "Se": {"a": 0.092, "b": 0.076, "c": 0.096}, "O": {"a": 0.127, "b": 0.126, "c": 0.124}}}, "structure": {"cell": {"a": 8.275, "b": 5.476, "c": 7.268, "beta": 88.72}, "sites": [["Ag", "2a", 0, 0, 0], ["Fe", "2c", 0, 0, 0.5], ["Se", "4i", 0.3614, 0, 0.2785], ["O", "4i", 0.2358, 0, 0.4581], ["O", "4i", 0.28, 0, 0.0791], ["O", "8j", 0.0206, 0.2546, 0.7022]], "relaxed_in": "r²SCAN+U (U = 2.5 eV on Fe)", "starting_structure": "a calculated one, made by putting other elements into a structure from the Materials Project or the Crystallography Open Database and relaxing it with the learned potential PET-OMat"}, "ground_state": {"method": "r²SCAN+U", "program": "dft", "energy_above_hull_meV_per_atom": 0, "magnetic_order": "antiferromagnetic"}, "notes_on_the_results": {"notes": ["For the interpolation, each force constant, apart from the dipoles' part, which is summed by Ewald's method, is shared among its pair's periodic images, with weights that fall as the seventh power of their distance, and the shares are then adjusted to meet Born and Huang's conditions of rotational invariance and zero stress. That leaves the modes at the superlattice's own wavevectors as they were calculated.", "The optical frequencies at Γ are without the shift of the longitudinal modes, which takes none above the highest.", "The zone's boundary is listed only where a wave doubles the cell. The softest mode there has 79% of its kinetic energy on Ag and 17% on O, and moves the atoms mostly along b. Ag moves furthest.", "The forces are those of its calculated antiferromagnetic order at 0 K.", "The dispersion's lines are in the reciprocal axes of the conventional cell, and run from Γ up to the wave that doubles the primitive cell. A point with * is interpolated, which is least sure for the lowest branches, and can make a real mode imaginary, or an imaginary one real. At ζ = 0 the longitudinal modes have their shift for that direction. On a superlattice under 10 Å across, a low mode with * can be off by half or more, as one was in our test of HfVGe. The moments make some equivalent directions unlike. Each line is only one of those, and its indices don't say which."]}, "run_times": {"this_property": ["r²SCAN+U single point, 178 runs (spin-polarised): from 17 s (24 atoms, 96 k-points) to 64 s (48 atoms, 48 k-points) on 16 vCPUs (AMD EPYC), summing to 2.1 h.", "PBEsol+U single point, 3 runs (24 atoms, spin-polarised): from 9 s (32 k-points) to 21 s (128 k-points) on 16 vCPUs (AMD EPYC), summing to 49 s.", "PBEsol+U relaxation, 2 runs (24 atoms, spin-polarised): 17 s (60 k-points, 2 steps) and 22 s (32 k-points, 8 steps) on 16 vCPUs (AMD EPYC).", "PBEsol+U single point with band energies, 2 runs (24 atoms, 120 k-points, spin-polarised): 31 s (bands at 76 k-points) and 42 s (bands at 208 k-points) on 16 vCPUs (AMD EPYC).", "PBEsol+U DFPT permittivity and Born charges with their ground state (24 atoms, 120 k-points, further k-points of its own for the field's response, spin-polarised): 2.1 min on 16 vCPUs (AMD EPYC).", "phonopy, phonon spectrum and thermal properties from given force constants (12 atoms): 5 s on 4 vCPUs (AMD EPYC).", "phonopy, phonon spectrum and thermal properties from given force constants (12 atoms): 47 s on 1 vCPU (Intel Xeon).", "phonopy, phonon density of states from given force constants (12 atoms): 19 s on 1 vCPU (Intel Xeon).", "phonopy, phonon dispersion from given force constants (12 atoms): 1 s on 1 vCPU (Intel Xeon).", "Together these used 35 vCPU-hours."]}}